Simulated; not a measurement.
{"formula": "CaLa3Rh", "space_group": "Pm-3m", "property": "orbital make-up of the electronic states", "method": {"name": "r²SCAN, with Löwdin's projections of the states", "program": "our DFT code", "known_error": "In our tests on 61 crystals, our DFT code and VASP agreed within 0.05 eV on a centre and 1 point on a share nine times in ten, but another choice of orbitals often changes a share by 10 to 60% of itself, and typically moves a centre by 0.1 eV, or by 0.3 for an early metal's d and 0.7 for a metal's p."}, "notes": ["Our DFT code projects the states on free atoms' orbitals, made orthogonal by Löwdin's method, and our own script averages over energy, so counts and shares are approximate.", "A shell's centre is the mean energy of the middle 80% of its filled states, over all its element's atoms, and its marks are the means around their 10% and 90% points. Its count includes its share of the bonds, so a formally empty shell has one too.", "Energies are from the Fermi level, and states are counted down to −12 eV, or −17 for La 5d. A shell may have gaps between its marks, so its centre is a mean and needn't be a level. Weight in a distant band can pull a mark far out, and the centre too.", "Densities of states are of both spins, and are converged to about 5%, except beside narrow peaks and in dips. Those at the Fermi level are averaged over about 0.1 eV, so beside a steep edge they take in its tail.", "The rest of the states lies in shells that aren't named, such as most elements' outer s, or in no orbital, as between the atoms. Most metals' empty p shells aren't projected on, so their neighbours' counts and shares take in part of that weight.", "The empty d shell of Ca is projected on for the shares, and not for the counts.", "The d shells of Ca and La are wide enough to take in part of the neighbours' states, so their weight in the filled states and at the Fermi level can be too high.", "The f shell of La is empty in the free atom, so its count is mixed in from other states, and its weight in the filled states and at the Fermi level depends much on the projection."], "structure": {"cell": {"a": 5.714}, "sites": [["Ca", "1a", 0, 0, 0], ["La", "3c", 0, 0.5, 0.5], ["Rh", "1b", 0.5, 0.5, 0.5]], "relaxed_in": "r²SCAN", "starting_structure": "a calculated one from the Alexandria database"}, "values": {"filled_shells": {"La 5d": {"electrons_per_atom": 2.2, "centre_eV": -1.51, "lower_mark_eV": -3.5, "upper_mark_eV": -0.2}, "La 4f": {"electrons_per_atom": 0.1, "centre_eV": -1.91, "lower_mark_eV": -3.4, "upper_mark_eV": -0.1}, "Rh 4d": {"electrons_per_atom": 8.3, "centre_eV": -3.28, "lower_mark_eV": -3.6, "upper_mark_eV": -2.5}}, "states_at_the_fermi_level_per_eV_per_atom": 1.43, "mean_states_per_eV_per_atom_in_ranges_from_the_fermi_level": {"−1.5 to 0 eV": 0.8, "−0.3 to 0 eV": 0.91, "0 to 0.3 eV": 2.05, "0 to 1.5 eV": 1.84}, "shares_at_the_fermi_level_percent": {"La 5d": 70, "Ca 3d": 8, "La 4f": 7, "Rh 4d": 2, "the rest": 13}, "states_at_the_fermi_level_per_eV_per_atom_of_its_element": {"Ca 3d": 0.57, "La 5d": 1.67, "La 4f": 0.16, "Rh 4d": 0.17}}, "ground_state": {"method": "r²SCAN", "program": "our DFT code", "energy_above_hull_meV_per_atom": 78, "magnetic_order": "none"}, "repeats": [{"of": "the analysis of the shells", "report": ["Our own script projected VASP's r²SCAN states of our DFT code's structure on free atoms' orbitals, made orthogonal by Löwdin's method, so counts and shares are approximate.", "Filled states per atom, of the shells that this analysis covers, with their centre, and in brackets their mean energies around the 10% and the 90% mark: La 5d, 2.2 electrons at −1.51 eV (−3.51 to −0.19); La 4f, 0.2 electrons at −1.95 eV (−3.39 to −0.16); Rh 4d, 8.2 electrons at −3.28 eV (−3.64 to −2.50).", "Energies are from the Fermi level, and states are counted down to −12 eV, or −17 for La 5d. A shell may have gaps between its marks, and a little weight in a distant band can pull either one far out. The d shell of La is wide enough to take in part of its neighbours' states, so its count can be too high. The f shell of La is empty in the free atom, so what is counted in it is mixed in from other states, and depends much on the projection."]}, {"of": "the analysis of the Fermi level", "report": ["Our own script projected VASP's r²SCAN states of our DFT code's structure on free atoms' orbitals, made orthogonal by Löwdin's method, so counts and shares are approximate.", "States at the Fermi level, per eV and per atom of each element: Ca 3d 0.571, La 5d 1.685, La 4f 0.165 and Rh 4d 0.165. So the states there are 8% Ca 3d, 70% La 5d, 7% La 4f, 2% Rh 4d and 12% in other orbitals. The d shells of Ca and La are wide enough to take in part of their neighbours' states, so their shares can be too high. The f shell of La is empty in the free atom, so its share depends much on the projection.", "All the states, of both spins, per eV and atom: 1.436 at the Fermi level. Below it they average 0.904 over 0.3 eV and 0.802 over 1.5 eV, and above it 2.050 and 1.795.", "Within 1.5 eV of the Fermi level, and averaged over about 0.1 eV, that density is highest (2.58) at the upper end of that range. It is lowest (0.36) at −1.45 eV."]}], "notes_on_the_results": {"notes": ["Within 1.5 eV of the Fermi level the density of states, per eV and atom and averaged over about 0.1 eV, is highest (2.61) at the upper end of that range. Within 1.5 eV of the Fermi level it is lowest (0.36) at −1.45 eV."]}, "run_times": {"this_property": ["Our DFT code, r²SCAN single point with density of states, 2 runs (5 atoms, 6×6×6 k-mesh, 12×12×12 k-mesh for the density of states): 16 s each on 4 vCPUs (AMD EPYC).", "Of these, the runs added for the analysis of the shells (methods run: r²SCAN) used 64 vCPU-seconds.", "Of these, the runs added for the analysis of the Fermi level (methods run: r²SCAN) used 64 vCPU-seconds.", "A calculation may also rest on runs that weren't added for it."]}}